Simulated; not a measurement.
{"material": "amorphous Ti₀.₉Y₀.₁O₁.₉₅ on 4H-SiC", "family": "amorphous insulators on GaN and silicon carbide", "design": {"channel": "4H-SiC", "host": "Ti", "guest": "Y", "share": 0.1, "nitrogen": 0}, "what": "one periodic stack of amorphous Ti₀.₉Y₀.₁O₁.₉₅ and 4H-SiC(0001), with two interfaces", "formula": "Ti32Y4C120H24O82Si120", "method": "Quenched from the melt with the learned potential PET-MAD, and partly relaxed in r²SCAN with the channel's inner planes held. The barriers use this stack's line-up, HSE06 edges for the channel, and dielectric-dependent PBE0 edges for the vibrating glass. The channel is two mirrored halves, whose backs are capped with hydrogen and face each other across a gap.", "check_against_measurements": {"summary": "Barriers for holes were compared with 18 photoemission values from three groups, mostly of simple oxides on GaN. A change of insulator within one group's values was 0.63 eV off, against 1.03 eV for predicting no change, but among the metal oxides alone it was hardly better than predicting no change. Barriers for electrons failed the same check (1.6 eV off, no better than no change), and oxynitrides, the interface's own dipole and the other properties are unchecked.", "properties": {"barrier for holes": {"bar": "missed, with an error in a change of 0.63 eV, where 0.5 was allowed and predicting no change gives 1.03", "least_change_taken_as_resolved": "0.65 eV"}}, "failed": {"barrier for electrons": "an error in a change of 1.63 eV, against a bar of 0.50 and 1.60 for predicting no change"}}, "known_limit": "Against 12 measured cases on GaN and SiC, ten of this method's conduction edges were within about 0.8 eV, as often high as low. MgO's was about 3 eV too low, and that of an oxide of Al and Ti 1.5 eV too high. So a change in the barrier for electrons between insulators was no better than predicting none.", "caveats": ["By our own rule, a cell is partly crystallised if its cations' strongest Bragg peak is over half a perfect crystal's. Glassy ones have 0.15 to 0.4 of it, and some lie between.", "The hybrid's gaps of these glasses can miss those of real films by about 2 eV either way. Silica's is 9.9 eV against a measured 8.9 (Afanas'ev and Stesmans, 2000), and MgO's barriers on GaN are 2.3 eV for holes and 0.1 for electrons, against a measured 1.2 and 2.8 (Supardan and colleagues, 2019)."], "quench_ps": 13.8, "partly_crystallised": false, "strongest_bragg_peak_of_the_cations": 0.282, "barriers_ev": {"electrons": -0.664, "holes": 2.186}, "r2scan_gap_at_one_k_point_ev": 1.32, "largest_force_left_ev_angstrom": 0.08, "structure_from_learned_potential": {"lattice_angstrom": [[9.228, 5.328, 0.0], [-9.228, 5.328, 0.0], [0.0, 0.0, 45.318]], "sites_fractional": [["Si", 0.9994, 0.505, 0.6055], ["Si", 0.1712, 0.8397, 0.6045], ["Si", 0.0029, 0.0034, 0.6027], ["Si", 0.1668, 0.336, 0.6065], ["Si", 0.3331, 0.6687, 0.6055], ["Si", 0.3337, 0.1723, 0.6026], ["Si", 0.4986, 0.501, 0.6073], ["Si", 0.6733, 0.8361, 0.6053], ["Si", 0.5027, 0.0042, 0.6057], ["Si", 0.6656, 0.3338, 0.6033], ["Si", 0.8356, 0.6697, 0.6047], ["Si", 0.8308, 0.1659, 0.6053], ["C", 0.1675, 0.6702, 0.5913], ["C", 0.3371, 0.0044, 0.5906], ["C", 0.1666, 0.1705, 0.5901], ["C", 0.3337, 0.5026, 0.5917], ["C", 0.5036, 0.8361, 0.5924], ["C", 0.5011, 0.3378, 0.5905], ["C", 0.6674, 0.6674, 0.592], ["C", 0.8352, 0.0025, 0.5902], ["C", 0.6669, 0.1678, 0.5904], ["C", 0.8331, 0.5025, 0.5908], ["C", 0.0025, 0.8351, 0.5904], ["C", 0.9988, 0.3359, 0.5926], ["Si", 0.1667, 0.6669, 0.5495], ["Si", 0.3342, 0.0006, 0.5491], ["Si", 0.1665, 0.1677, 0.5489], ["Si", 0.3334, 0.5005, 0.55], ["Si", 0.5008, 0.8337, 0.5499], ["Si", 0.5002, 0.3345, 0.5491], ["Si", 0.6663, 0.6665, 0.5498], ["Si", 0.8333, 0.0004, 0.549], ["Si", 0.6665, 0.1665, 0.5491], ["Si", 0.8334, 0.5005, 0.5492], ["Si", 0.0004, 0.8333, 0.5489], ["Si", 0.9998, 0.3339, 0.5501], ["C", 0.1667, 0.5, 0.5354], ["C", 0.3333, 0.8333, 0.5354], ["C", 0.1667, 1.0, 0.5354], ["C", 0.3333, 0.3333, 0.5354], ["C", 0.5, 0.6667, 0.5354], ["C", 0.5, 0.1667, 0.5354], ["C", 0.6667, 0.5, 0.5354], ["C", 0.8333, 0.8333, 0.5354], ["C", 0.6667, 1.0, 0.5354], ["C", 0.8333, 0.3333, 0.5354], ["C", 0.0, 0.6667, 0.5354], ["C", 0.0, 0.1667, 0.5354], ["Si", 0.1667, 0.5, 0.4936], ["Si", 0.3333, 0.8333, 0.4936], ["Si", 0.1667, 1.0, 0.4936], ["Si", 0.3333, 0.3333, 0.4936], ["Si", 0.5, 0.6667, 0.4936], ["Si", 0.5, 0.1667, 0.4936], ["Si", 0.6667, 0.5, 0.4936], ["Si", 0.8333, 0.8333, 0.4936], ["Si", 0.6667, 1.0, 0.4936], ["Si", 0.8333, 0.3333, 0.4936], ["Si", 0.0, 0.6667, 0.4936], ["Si", 0.0, 0.1667, 0.4936], ["C", 0.1667, 0.6667, 0.4797], ["C", 0.3333, 0.0, 0.4797], ["C", 0.1667, 0.1667, 0.4797], ["C", 0.3333, 0.5, 0.4797], ["C", 0.5, 0.8333, 0.4797], ["C", 0.5, 0.3333, 0.4797], ["C", 0.6667, 0.6667, 0.4797], ["C", 0.8333, 0.0, 0.4797], ["C", 0.6667, 0.1667, 0.4797], ["C", 0.8333, 0.5, 0.4797], ["C", 0.0, 0.8333, 0.4797], ["C", 0.0, 0.3333, 0.4797], ["Si", 0.1667, 0.6667, 0.438], ["Si", 0.3333, 0.0, 0.438], ["Si", 0.1667, 0.1667, 0.438], ["Si", 0.3333, 0.5, 0.438], ["Si", 0.5, 0.8333, 0.438], ["Si", 0.5, 0.3333, 0.438], ["Si", 0.6667, 0.6667, 0.438], ["Si", 0.8333, 0.0, 0.438], ["Si", 0.6667, 0.1667, 0.438], ["Si", 0.8333, 0.5, 0.438], ["Si", 0.0, 0.8333, 0.438], ["Si", 0.0, 0.3333, 0.438], ["C", 1.0, 0.5, 0.4243], ["C", 0.1667, 0.8333, 0.4243], ["C", 0.0, 0.0, 0.4243], ["C", 0.1667, 0.3333, 0.4243], ["C", 0.3333, 0.6667, 0.4243], ["C", 0.3333, 0.1667, 0.4243], ["C", 0.5, 0.5, 0.4243], ["C", 0.6667, 0.8333, 0.4243], ["C", 0.5, 1.0, 0.4243], ["C", 0.6667, 0.3333, 0.4243], ["C", 0.8333, 0.6667, 0.4243], ["C", 0.8333, 0.1667, 0.4243], ["Si", 1.0, 0.5, 0.3825], ["Si", 0.1667, 0.8333, 0.3825], ["Si", 0.0, 0.0, 0.3825], ["Si", 0.1667, 0.3333, 0.3825], ["Si", 0.3333, 0.6667, 0.3825], ["Si", 0.3333, 0.1667, 0.3825], ["Si", 0.5, 0.5, 0.3825], ["Si", 0.6667, 0.8333, 0.3825], ["Si", 0.5, 1.0, 0.3825], ["Si", 0.6667, 0.3333, 0.3825], ["Si", 0.8333, 0.6667, 0.3825], ["Si", 0.8333, 0.1667, 0.3825], ["C", 0.1667, 0.6667, 0.3686], ["C", 0.3333, 0.0, 0.3686], ["C", 0.1667, 0.1667, 0.3686], ["C", 0.3333, 0.5, 0.3686], ["C", 0.5, 0.8333, 0.3686], ["C", 0.5, 0.3333, 0.3686], ["C", 0.6667, 0.6667, 0.3686], ["C", 0.8333, 0.0, 0.3686], ["C", 0.6667, 0.1667, 0.3686], ["C", 0.8333, 0.5, 0.3686], ["C", 0.0, 0.8333, 0.3686], ["C", 0.0, 0.3333, 0.3686], ["H", 0.1667, 0.6667, 0.3449], ["H", 0.3333, 0.0, 0.3449], ["H", 0.1667, 0.1667, 0.3449], ["H", 0.3333, 0.5, 0.3449], ["H", 0.5, 0.8333, 0.3449], ["H", 0.5, 0.3333, 0.3449], ["H", 0.6667, 0.6667, 0.3449], ["H", 0.8333, 0.0, 0.3449], ["H", 0.6667, 0.1667, 0.3449], ["H", 0.8333, 0.5, 0.3449], ["H", 0.0, 0.8333, 0.3449], ["H", 0.0, 0.3333, 0.3449], ["Si", 0.9983, 0.5049, 0.9997], ["Si", 0.1663, 0.8347, 0.0005], ["Si", 0.9925, 0.9994, 0.9989], ["Si", 0.1637, 0.3331, 0.9993], ["Si", 0.3316, 0.6672, 0.0006], ["Si", 0.3326, 0.1706, 0.9997], ["Si", 0.4973, 0.5035, 0.9986], ["Si", 0.6651, 0.8344, 0.999], ["Si", 0.498, 0.0011, 0.0023], ["Si", 0.6611, 0.3357, 0.0016], ["Si", 0.832, 0.6673, 0.9997], ["Si", 0.8275, 0.1692, 0.9966], ["C", 0.1662, 0.6685, 0.0145], ["C", 0.3313, 0.0025, 0.0144], ["C", 0.1627, 0.165, 0.0128], ["C", 0.3315, 0.501, 0.0137], ["C", 0.499, 0.8338, 0.014], ["C", 0.4956, 0.3375, 0.0145], ["C", 0.6656, 0.6682, 0.0133], ["C", 0.8287, 0.0033, 0.013], ["C", 0.6645, 0.1688, 0.014], ["C", 0.8311, 0.5016, 0.0141], ["C", 0.9982, 0.8345, 0.0133], ["C", 0.9954, 0.3342, 0.0125], ["Si", 0.1666, 0.6666, 0.0557], ["Si", 0.3328, 0.0006, 0.0558], ["Si", 0.1658, 0.1661, 0.0549], ["Si", 0.3332, 0.5, 0.0553], ["Si", 0.5001, 0.8332, 0.0557], ["Si", 0.4989, 0.3345, 0.0556], ["Si", 0.6665, 0.6668, 0.0551], ["Si", 0.8326, 0.0011, 0.0548], ["Si", 0.6672, 0.1671, 0.0555], ["Si", 0.8332, 0.5005, 0.0556], ["Si", 0.9995, 0.8336, 0.0552], ["Si", 0.9987, 0.333, 0.0546], ["C", 0.1667, 0.5, 0.0693], ["C", 0.3333, 0.8333, 0.0693], ["C", 0.1667, 1.0, 0.0693], ["C", 0.3333, 0.3333, 0.0693], ["C", 0.5, 0.6667, 0.0693], ["C", 0.5, 0.1667, 0.0693], ["C", 0.6667, 0.5, 0.0693], ["C", 0.8333, 0.8333, 0.0693], ["C", 0.6667, 1.0, 0.0693], ["C", 0.8333, 0.3333, 0.0693], ["C", 0.0, 0.6667, 0.0693], ["C", 0.0, 0.1667, 0.0693], ["Si", 0.1667, 0.5, 0.1111], ["Si", 0.3333, 0.8333, 0.1111], ["Si", 0.1667, 1.0, 0.1111], ["Si", 0.3333, 0.3333, 0.1111], ["Si", 0.5, 0.6667, 0.1111], ["Si", 0.5, 0.1667, 0.1111], ["Si", 0.6667, 0.5, 0.1111], ["Si", 0.8333, 0.8333, 0.1111], ["Si", 0.6667, 1.0, 0.1111], ["Si", 0.8333, 0.3333, 0.1111], ["Si", 0.0, 0.6667, 0.1111], ["Si", 0.0, 0.1667, 0.1111], ["C", 0.1667, 0.6667, 0.125], ["C", 0.3333, 0.0, 0.125], ["C", 0.1667, 0.1667, 0.125], ["C", 0.3333, 0.5, 0.125], ["C", 0.5, 0.8333, 0.125], ["C", 0.5, 0.3333, 0.125], ["C", 0.6667, 0.6667, 0.125], ["C", 0.8333, 0.0, 0.125], ["C", 0.6667, 0.1667, 0.125], ["C", 0.8333, 0.5, 0.125], ["C", 0.0, 0.8333, 0.125], ["C", 0.0, 0.3333, 0.125], ["Si", 0.1667, 0.6667, 0.1667], ["Si", 0.3333, 0.0, 0.1667], ["Si", 0.1667, 0.1667, 0.1667], ["Si", 0.3333, 0.5, 0.1667], ["Si", 0.5, 0.8333, 0.1667], ["Si", 0.5, 0.3333, 0.1667], ["Si", 0.6667, 0.6667, 0.1667], ["Si", 0.8333, 0.0, 0.1667], ["Si", 0.6667, 0.1667, 0.1667], ["Si", 0.8333, 0.5, 0.1667], ["Si", 0.0, 0.8333, 0.1667], ["Si", 0.0, 0.3333, 0.1667], ["C", 1.0, 0.5, 0.1805], ["C", 0.1667, 0.8333, 0.1805], ["C", 0.0, 0.0, 0.1805], ["C", 0.1667, 0.3333, 0.1805], ["C", 0.3333, 0.6667, 0.1805], ["C", 0.3333, 0.1667, 0.1805], ["C", 0.5, 0.5, 0.1805], ["C", 0.6667, 0.8333, 0.1805], ["C", 0.5, 1.0, 0.1805], ["C", 0.6667, 0.3333, 0.1805], ["C", 0.8333, 0.6667, 0.1805], ["C", 0.8333, 0.1667, 0.1805], ["Si", 1.0, 0.5, 0.2222], ["Si", 0.1667, 0.8333, 0.2222], ["Si", 0.0, 0.0, 0.2222], ["Si", 0.1667, 0.3333, 0.2222], ["Si", 0.3333, 0.6667, 0.2222], ["Si", 0.3333, 0.1667, 0.2222], ["Si", 0.5, 0.5, 0.2222], ["Si", 0.6667, 0.8333, 0.2222], ["Si", 0.5, 1.0, 0.2222], ["Si", 0.6667, 0.3333, 0.2222], ["Si", 0.8333, 0.6667, 0.2222], ["Si", 0.8333, 0.1667, 0.2222], ["C", 0.1667, 0.6667, 0.2362], ["C", 0.3333, 0.0, 0.2362], ["C", 0.1667, 0.1667, 0.2362], ["C", 0.3333, 0.5, 0.2362], ["C", 0.5, 0.8333, 0.2362], ["C", 0.5, 0.3333, 0.2362], ["C", 0.6667, 0.6667, 0.2362], ["C", 0.8333, 0.0, 0.2362], ["C", 0.6667, 0.1667, 0.2362], ["C", 0.8333, 0.5, 0.2362], ["C", 0.0, 0.8333, 0.2362], ["C", 0.0, 0.3333, 0.2362], ["H", 0.1667, 0.6667, 0.2598], ["H", 0.3333, 0.0, 0.2598], ["H", 0.1667, 0.1667, 0.2598], ["H", 0.3333, 0.5, 0.2598], ["H", 0.5, 0.8333, 0.2598], ["H", 0.5, 0.3333, 0.2598], ["H", 0.6667, 0.6667, 0.2598], ["H", 0.8333, 0.0, 0.2598], ["H", 0.6667, 0.1667, 0.2598], ["H", 0.8333, 0.5, 0.2598], ["H", 0.0, 0.8333, 0.2598], ["H", 0.0, 0.3333, 0.2598], ["O", 0.3399, 0.6746, 0.9642], ["Ti", 0.4833, 0.1438, 0.9428], ["O", 0.3764, 0.8495, 0.8641], ["O", 0.4595, 0.2155, 0.6878], ["O", 0.4902, 0.4909, 0.6428], ["O", 0.0999, 0.6095, 0.8682], ["O", 0.0529, 0.0638, 0.7525], ["O", 0.6604, 0.8244, 0.9628], ["O", 0.6579, 0.6975, 0.8035], ["O", 0.6108, 0.794, 0.8582], ["O", 0.1697, 0.3307, 0.6418], ["O", 0.4666, 0.8141, 0.9165], ["Ti", 0.9647, 0.5383, 0.841], ["Ti", 0.832, 0.8708, 0.9342], ["O", 0.1797, 0.6942, 0.9181], ["O", 0.8089, 0.0571, 0.8246], ["O", 0.6571, 0.6828, 0.9171], ["O", 0.0368, 0.2688, 0.7894], ["Ti", 0.8699, 0.8687, 0.6641], ["Ti", 0.1803, 0.0121, 0.7739], ["O", 0.2207, 0.6693, 0.7563], ["Ti", 0.7887, 0.2795, 0.7541], ["O", 0.1324, 0.2834, 0.711], ["Ti", 0.3653, 0.9404, 0.831], ["O", 0.4905, 0.999, 0.9655], ["O", 0.7456, 0.404, 0.8375], ["Ti", 0.495, 0.6724, 0.8309], ["Ti", 0.0229, 0.6232, 0.7706], ["Ti", 0.6671, 0.002, 0.6677], ["O", 0.7773, 0.9427, 0.7664], ["O", 0.6941, 0.6308, 0.7417], ["O", 0.1183, 0.6873, 0.6931], ["Ti", 0.7068, 0.54, 0.8154], ["O", 0.2039, 0.9472, 0.8454], ["O", 0.3235, 0.6756, 0.6415], ["O", 0.0114, 0.9589, 0.8042], ["O", 0.9486, 0.461, 0.749], ["O", 0.6441, 0.3323, 0.9662], ["O", 0.6345, 0.2388, 0.9166], ["Ti", 0.9795, 0.1194, 0.7211], ["O", 0.8359, 0.6646, 0.963], ["O", 0.8814, 0.5521, 0.9131], ["O", 0.9664, 0.8325, 0.9178], ["O", 0.8486, 0.6858, 0.6413], ["Ti", 0.3319, 0.7233, 0.68], ["O", 0.5314, 0.1104, 0.8306], ["O", 0.3274, 0.1752, 0.6387], ["O", 0.9551, 0.3521, 0.8403], ["O", 0.3573, 0.0009, 0.9193], ["O", 0.3343, 0.5501, 0.9091], ["Ti", 0.3371, 0.8413, 0.938], ["Ti", 0.1289, 0.3944, 0.8206], ["O", 0.8099, 0.169, 0.9605], ["Ti", 0.6582, 0.7499, 0.7646], ["O", 0.5087, 0.9855, 0.7495], ["O", 0.6214, 0.2829, 0.7369], ["Ti", 0.2902, 0.6762, 0.8809], ["Ti", 0.3683, 0.3537, 0.8123], ["O", 0.3102, 0.578, 0.8476], ["O", 0.7548, 0.2356, 0.7914], ["O", 0.9439, 0.7812, 0.6915], ["Y", 0.2598, 0.4829, 0.7434], ["Ti", 0.7686, 0.9754, 0.8654], ["O", 0.9896, 0.5255, 0.6413], ["Ti", 0.3885, 0.8191, 0.7718], ["Ti", 0.9449, 0.6169, 0.6706], ["O", 0.1664, 0.3355, 0.9642], ["Ti", 0.919, 0.0663, 0.7919], ["Ti", 0.0144, 0.8839, 0.8416], ["O", 0.9351, 0.9649, 0.8634], ["Ti", 0.7785, 0.1707, 0.9179], ["Y", 0.3215, 0.3639, 0.6752], ["O", 0.6637, 0.3263, 0.6393], ["O", 0.4484, 0.8094, 0.8095], ["O", 0.4762, 0.7083, 0.7556], ["O", 0.5534, 0.4133, 0.7872], ["O", 0.503, 0.5181, 0.9621], ["O", 0.3399, 0.9205, 0.6958], ["O", 0.2892, 0.0376, 0.7386], ["O", 0.1851, 0.8617, 0.6407], ["O", 0.4175, 0.4062, 0.7303], ["Ti", 0.6518, 0.2947, 0.6779], ["O", 0.1727, 0.8289, 0.9645], ["O", 0.8028, 0.1397, 0.6407], ["Y", 0.123, 0.4568, 0.9343], ["O", 0.2057, 0.2936, 0.8362], ["O", 0.1681, 0.0217, 0.688], ["O", 0.296, 0.1742, 0.7921], ["O", 0.8405, 0.5771, 0.7869], ["O", 0.8463, 0.9917, 0.6901], ["O", 0.31, 0.5647, 0.6974], ["Y", 0.6755, 0.4867, 0.9312], ["Ti", 0.4929, 0.6645, 0.9339], ["O", 0.5036, 0.0078, 0.6422], ["O", 0.8632, 0.1806, 0.7366], ["O", 0.5155, 0.4919, 0.8372], ["O", 0.0565, 0.7956, 0.7499], ["O", 0.7014, 0.8479, 0.6419], ["O", 0.8943, 0.6819, 0.8399], ["O", 0.0045, 0.5262, 0.9641], ["O", 0.9428, 0.3064, 0.9079], ["O", 0.5277, 0.8384, 0.685], ["O", 0.2777, 0.9032, 0.791], ["Ti", 0.7326, 0.2146, 0.8336], ["O", 0.0803, 0.5773, 0.8076], ["Ti", 0.3037, 0.0292, 0.6637], ["Ti", 0.1299, 0.8545, 0.7119], ["Ti", 0.004, 0.6975, 0.9343], ["O", 0.3531, 0.1779, 0.9637], ["O", 0.7947, 0.9927, 0.9098], ["O", 0.999, 0.9929, 0.6391], ["O", 0.9618, 0.9828, 0.9635], ["Ti", 0.578, 0.4357, 0.7468], ["O", 0.3162, 0.4733, 0.7939], ["Ti", 0.464, 0.0798, 0.723], ["O", 0.6546, 0.1343, 0.6932], ["O", 0.7945, 0.4721, 0.6905], ["O", 0.7263, 0.1241, 0.8716]]}, "structure_after_r2scan": {"lattice_angstrom": [[9.228, 5.328, 0.0], [-9.228, 5.328, 0.0], [0.0, 0.0, 45.318]], "sites_fractional": [["Si", 0.0002, 0.5017, 0.6043], ["Si", 0.1709, 0.8365, 0.604], ["Si", 0.0039, 0.0008, 0.6031], ["Si", 0.1665, 0.3329, 0.6064], ["Si", 0.3328, 0.6657, 0.6054], ["Si", 0.3337, 0.1691, 0.6032], ["Si", 0.4985, 0.4991, 0.6065], ["Si", 0.675, 0.8332, 0.6055], ["Si", 0.5, 0.0037, 0.6055], ["Si", 0.665, 0.3335, 0.6021], ["Si", 0.8354, 0.6647, 0.6039], ["Si", 0.8263, 0.1642, 0.6069], ["C", 0.1682, 0.668, 0.591], ["C", 0.3352, 0.0022, 0.5901], ["C", 0.1671, 0.168, 0.5904], ["C", 0.3328, 0.5004, 0.5915], ["C", 0.5042, 0.8349, 0.5934], ["C", 0.4992, 0.3351, 0.5902], ["C", 0.6678, 0.6652, 0.5917], ["C", 0.8357, 0.0027, 0.5915], ["C", 0.6657, 0.1661, 0.5904], ["C", 0.834, 0.5002, 0.59], ["C", 0.0015, 0.8324, 0.5904], ["C", 0.9971, 0.3315, 0.593], ["Si", 0.1669, 0.6667, 0.5493], ["Si", 0.3339, 0.0005, 0.5489], ["Si", 0.1667, 0.1671, 0.549], ["Si", 0.3331, 0.4999, 0.5498], ["Si", 0.501, 0.8335, 0.5501], ["Si", 0.4993, 0.3337, 0.5489], ["Si", 0.6664, 0.6661, 0.5496], ["Si", 0.8337, 0.001, 0.5494], ["Si", 0.6664, 0.1661, 0.549], ["Si", 0.8336, 0.5003, 0.5487], ["Si", 0.0004, 0.8329, 0.5489], ["Si", 0.9991, 0.3325, 0.5501], ["C", 0.1667, 0.5, 0.5354], ["C", 0.3333, 0.8333, 0.5354], ["C", 0.1667, 1.0, 0.5354], ["C", 0.3333, 0.3333, 0.5354], ["C", 0.5, 0.6667, 0.5354], ["C", 0.5, 0.1667, 0.5354], ["C", 0.6667, 0.5, 0.5354], ["C", 0.8333, 0.8333, 0.5354], ["C", 0.6667, 1.0, 0.5354], ["C", 0.8333, 0.3333, 0.5354], ["C", 0.0, 0.6667, 0.5354], ["C", 0.0, 0.1667, 0.5354], ["Si", 0.1667, 0.5, 0.4936], ["Si", 0.3333, 0.8333, 0.4936], ["Si", 0.1667, 1.0, 0.4936], ["Si", 0.3333, 0.3333, 0.4936], ["Si", 0.5, 0.6667, 0.4936], ["Si", 0.5, 0.1667, 0.4936], ["Si", 0.6667, 0.5, 0.4936], ["Si", 0.8333, 0.8333, 0.4936], ["Si", 0.6667, 1.0, 0.4936], ["Si", 0.8333, 0.3333, 0.4936], ["Si", 0.0, 0.6667, 0.4936], ["Si", 0.0, 0.1667, 0.4936], ["C", 0.1667, 0.6667, 0.4797], ["C", 0.3333, 0.0, 0.4797], ["C", 0.1667, 0.1667, 0.4797], ["C", 0.3333, 0.5, 0.4797], ["C", 0.5, 0.8333, 0.4797], ["C", 0.5, 0.3333, 0.4797], ["C", 0.6667, 0.6667, 0.4797], ["C", 0.8333, 0.0, 0.4797], ["C", 0.6667, 0.1667, 0.4797], ["C", 0.8333, 0.5, 0.4797], ["C", 0.0, 0.8333, 0.4797], ["C", 0.0, 0.3333, 0.4797], ["Si", 0.1667, 0.6667, 0.438], ["Si", 0.3333, 0.0, 0.438], ["Si", 0.1667, 0.1667, 0.438], ["Si", 0.3333, 0.5, 0.438], ["Si", 0.5, 0.8333, 0.438], ["Si", 0.5, 0.3333, 0.438], ["Si", 0.6667, 0.6667, 0.438], ["Si", 0.8333, 0.0, 0.438], ["Si", 0.6667, 0.1667, 0.438], ["Si", 0.8333, 0.5, 0.438], ["Si", 0.0, 0.8333, 0.438], ["Si", 0.0, 0.3333, 0.438], ["C", 1.0, 0.5, 0.4243], ["C", 0.1667, 0.8333, 0.4243], ["C", 0.0, 0.0, 0.4243], ["C", 0.1667, 0.3333, 0.4243], ["C", 0.3333, 0.6667, 0.4243], ["C", 0.3333, 0.1667, 0.4243], ["C", 0.5, 0.5, 0.4243], ["C", 0.6667, 0.8333, 0.4243], ["C", 0.5, 1.0, 0.4243], ["C", 0.6667, 0.3333, 0.4243], ["C", 0.8333, 0.6667, 0.4243], ["C", 0.8333, 0.1667, 0.4243], ["Si", 1.0, 0.5, 0.3825], ["Si", 0.1667, 0.8333, 0.3825], ["Si", 0.0, 0.0, 0.3825], ["Si", 0.1667, 0.3333, 0.3825], ["Si", 0.3333, 0.6667, 0.3825], ["Si", 0.3333, 0.1667, 0.3825], ["Si", 0.5, 0.5, 0.3825], ["Si", 0.6667, 0.8333, 0.3825], ["Si", 0.5, 1.0, 0.3825], ["Si", 0.6667, 0.3333, 0.3825], ["Si", 0.8333, 0.6667, 0.3825], ["Si", 0.8333, 0.1667, 0.3825], ["C", 0.1667, 0.6667, 0.3686], ["C", 0.3333, 0.0, 0.3686], ["C", 0.1667, 0.1667, 0.3686], ["C", 0.3333, 0.5, 0.3686], ["C", 0.5, 0.8333, 0.3686], ["C", 0.5, 0.3333, 0.3686], ["C", 0.6667, 0.6667, 0.3686], ["C", 0.8333, 0.0, 0.3686], ["C", 0.6667, 0.1667, 0.3686], ["C", 0.8333, 0.5, 0.3686], ["C", 0.0, 0.8333, 0.3686], ["C", 0.0, 0.3333, 0.3686], ["H", 0.1667, 0.6667, 0.3449], ["H", 0.3333, 0.0, 0.3449], ["H", 0.1667, 0.1667, 0.3449], ["H", 0.3333, 0.5, 0.3449], ["H", 0.5, 0.8333, 0.3449], ["H", 0.5, 0.3333, 0.3449], ["H", 0.6667, 0.6667, 0.3449], ["H", 0.8333, 0.0, 0.3449], ["H", 0.6667, 0.1667, 0.3449], ["H", 0.8333, 0.5, 0.3449], ["H", 0.0, 0.8333, 0.3449], ["H", 0.0, 0.3333, 0.3449], ["Si", 0.9999, 0.5019, 0.9998], ["Si", 0.1679, 0.8317, 0.0004], ["Si", 0.9953, 0.9971, 0.9994], ["Si", 0.1654, 0.331, 0.9994], ["Si", 0.3329, 0.6647, 0.0009], ["Si", 0.3345, 0.1672, 0.9996], ["Si", 0.4985, 0.4999, 0.9994], ["Si", 0.6664, 0.8314, 0.9995], ["Si", 0.499, 0.9979, 0.0025], ["Si", 0.6624, 0.3322, 0.0014], ["Si", 0.8334, 0.665, 1.0], ["Si", 0.8297, 0.1657, 0.9972], ["C", 0.1672, 0.6658, 0.0145], ["C", 0.3325, 0.9995, 0.0143], ["C", 0.1649, 0.1633, 0.0127], ["C", 0.3326, 0.4985, 0.0138], ["C", 0.5004, 0.8316, 0.014], ["C", 0.4973, 0.3343, 0.0144], ["C", 0.667, 0.6657, 0.0134], ["C", 0.8307, 0.0004, 0.013], ["C", 0.6659, 0.1661, 0.0138], ["C", 0.832, 0.4989, 0.0138], ["C", 0.0, 0.8322, 0.0132], ["C", 0.9971, 0.3319, 0.0125], ["Si", 0.1668, 0.6662, 0.0557], ["Si", 0.3327, 0.9999, 0.0557], ["Si", 0.1663, 0.1658, 0.0549], ["Si", 0.3332, 0.4995, 0.0554], ["Si", 0.5003, 0.8328, 0.0558], ["Si", 0.4991, 0.3338, 0.0556], ["Si", 0.6668, 0.6663, 0.0553], ["Si", 0.8327, 0.0005, 0.055], ["Si", 0.6672, 0.1667, 0.0555], ["Si", 0.8331, 0.4999, 0.0555], ["Si", 1.0, 0.8331, 0.0552], ["Si", 0.9989, 0.3327, 0.0547], ["C", 0.1667, 0.5, 0.0693], ["C", 0.3333, 0.8333, 0.0693], ["C", 0.1667, 1.0, 0.0693], ["C", 0.3333, 0.3333, 0.0693], ["C", 0.5, 0.6667, 0.0693], ["C", 0.5, 0.1667, 0.0693], ["C", 0.6667, 0.5, 0.0693], ["C", 0.8333, 0.8333, 0.0693], ["C", 0.6667, 1.0, 0.0693], ["C", 0.8333, 0.3333, 0.0693], ["C", 0.0, 0.6667, 0.0693], ["C", 0.0, 0.1667, 0.0693], ["Si", 0.1667, 0.5, 0.1111], ["Si", 0.3333, 0.8333, 0.1111], ["Si", 0.1667, 1.0, 0.1111], ["Si", 0.3333, 0.3333, 0.1111], ["Si", 0.5, 0.6667, 0.1111], ["Si", 0.5, 0.1667, 0.1111], ["Si", 0.6667, 0.5, 0.1111], ["Si", 0.8333, 0.8333, 0.1111], ["Si", 0.6667, 1.0, 0.1111], ["Si", 0.8333, 0.3333, 0.1111], ["Si", 0.0, 0.6667, 0.1111], ["Si", 0.0, 0.1667, 0.1111], ["C", 0.1667, 0.6667, 0.125], ["C", 0.3333, 0.0, 0.125], ["C", 0.1667, 0.1667, 0.125], ["C", 0.3333, 0.5, 0.125], ["C", 0.5, 0.8333, 0.125], ["C", 0.5, 0.3333, 0.125], ["C", 0.6667, 0.6667, 0.125], ["C", 0.8333, 0.0, 0.125], ["C", 0.6667, 0.1667, 0.125], ["C", 0.8333, 0.5, 0.125], ["C", 0.0, 0.8333, 0.125], ["C", 0.0, 0.3333, 0.125], ["Si", 0.1667, 0.6667, 0.1667], ["Si", 0.3333, 0.0, 0.1667], ["Si", 0.1667, 0.1667, 0.1667], ["Si", 0.3333, 0.5, 0.1667], ["Si", 0.5, 0.8333, 0.1667], ["Si", 0.5, 0.3333, 0.1667], ["Si", 0.6667, 0.6667, 0.1667], ["Si", 0.8333, 0.0, 0.1667], ["Si", 0.6667, 0.1667, 0.1667], ["Si", 0.8333, 0.5, 0.1667], ["Si", 0.0, 0.8333, 0.1667], ["Si", 0.0, 0.3333, 0.1667], ["C", 1.0, 0.5, 0.1805], ["C", 0.1667, 0.8333, 0.1805], ["C", 0.0, 0.0, 0.1805], ["C", 0.1667, 0.3333, 0.1805], ["C", 0.3333, 0.6667, 0.1805], ["C", 0.3333, 0.1667, 0.1805], ["C", 0.5, 0.5, 0.1805], ["C", 0.6667, 0.8333, 0.1805], ["C", 0.5, 1.0, 0.1805], ["C", 0.6667, 0.3333, 0.1805], ["C", 0.8333, 0.6667, 0.1805], ["C", 0.8333, 0.1667, 0.1805], ["Si", 1.0, 0.5, 0.2222], ["Si", 0.1667, 0.8333, 0.2222], ["Si", 0.0, 0.0, 0.2222], ["Si", 0.1667, 0.3333, 0.2222], ["Si", 0.3333, 0.6667, 0.2222], ["Si", 0.3333, 0.1667, 0.2222], ["Si", 0.5, 0.5, 0.2222], ["Si", 0.6667, 0.8333, 0.2222], ["Si", 0.5, 1.0, 0.2222], ["Si", 0.6667, 0.3333, 0.2222], ["Si", 0.8333, 0.6667, 0.2222], ["Si", 0.8333, 0.1667, 0.2222], ["C", 0.1667, 0.6667, 0.2362], ["C", 0.3333, 0.0, 0.2362], ["C", 0.1667, 0.1667, 0.2362], ["C", 0.3333, 0.5, 0.2362], ["C", 0.5, 0.8333, 0.2362], ["C", 0.5, 0.3333, 0.2362], ["C", 0.6667, 0.6667, 0.2362], ["C", 0.8333, 0.0, 0.2362], ["C", 0.6667, 0.1667, 0.2362], ["C", 0.8333, 0.5, 0.2362], ["C", 0.0, 0.8333, 0.2362], ["C", 0.0, 0.3333, 0.2362], ["H", 0.1667, 0.6667, 0.2598], ["H", 0.3333, 0.0, 0.2598], ["H", 0.1667, 0.1667, 0.2598], ["H", 0.3333, 0.5, 0.2598], ["H", 0.5, 0.8333, 0.2598], ["H", 0.5, 0.3333, 0.2598], ["H", 0.6667, 0.6667, 0.2598], ["H", 0.8333, 0.0, 0.2598], ["H", 0.6667, 0.1667, 0.2598], ["H", 0.8333, 0.5, 0.2598], ["H", 0.0, 0.8333, 0.2598], ["H", 0.0, 0.3333, 0.2598], ["O", 0.3428, 0.6711, 0.9643], ["Ti", 0.4866, 0.1364, 0.9426], ["O", 0.3988, 0.8309, 0.8628], ["O", 0.4908, 0.1838, 0.6865], ["O", 0.4924, 0.4914, 0.6419], ["O", 0.1197, 0.5759, 0.8688], ["O", 0.0793, 0.0403, 0.7517], ["O", 0.6625, 0.8181, 0.963], ["O", 0.685, 0.6777, 0.8032], ["O", 0.6402, 0.7785, 0.8582], ["O", 0.1702, 0.3247, 0.6417], ["O", 0.4701, 0.8027, 0.9163], ["Ti", 0.9888, 0.5131, 0.8406], ["Ti", 0.8411, 0.8574, 0.9358], ["O", 0.1838, 0.6875, 0.9174], ["O", 0.8307, 0.0349, 0.8237], ["O", 0.6609, 0.6734, 0.9178], ["O", 0.0645, 0.2425, 0.789], ["Ti", 0.8862, 0.8437, 0.6628], ["Ti", 0.2087, 0.9908, 0.7735], ["O", 0.242, 0.6391, 0.7561], ["Ti", 0.8125, 0.255, 0.7524], ["O", 0.1546, 0.2616, 0.7106], ["Ti", 0.3878, 0.9177, 0.8297], ["O", 0.4919, 0.9925, 0.9655], ["O", 0.7703, 0.3804, 0.8356], ["Ti", 0.5207, 0.6537, 0.8315], ["Ti", 0.0471, 0.6019, 0.7697], ["Ti", 0.6963, 0.9709, 0.6727], ["O", 0.8019, 0.9153, 0.7651], ["O", 0.7159, 0.6017, 0.7408], ["O", 0.1234, 0.6611, 0.6921], ["Ti", 0.7341, 0.5208, 0.8151], ["O", 0.2238, 0.9238, 0.8439], ["O", 0.3224, 0.6665, 0.6416], ["O", 0.0321, 0.9357, 0.8037], ["O", 0.9662, 0.4391, 0.7479], ["O", 0.6463, 0.3253, 0.9656], ["O", 0.6445, 0.22, 0.9167], ["Ti", 0.0076, 0.0946, 0.7208], ["O", 0.8383, 0.6634, 0.9628], ["O", 0.8841, 0.5411, 0.9133], ["O", 0.9731, 0.8223, 0.918], ["O", 0.8495, 0.6705, 0.641], ["Ti", 0.3338, 0.7002, 0.6804], ["O", 0.5541, 0.0881, 0.8279], ["O", 0.3297, 0.1678, 0.6399], ["O", 0.9788, 0.3273, 0.839], ["O", 0.3628, 0.9932, 0.9187], ["O", 0.3407, 0.5379, 0.9104], ["Ti", 0.3398, 0.8333, 0.9379], ["Ti", 0.1522, 0.3673, 0.8199], ["O", 0.8144, 0.1606, 0.9608], ["Ti", 0.6825, 0.7221, 0.7642], ["O", 0.5234, 0.9497, 0.7477], ["O", 0.6358, 0.2496, 0.7395], ["Ti", 0.3122, 0.6602, 0.8822], ["Ti", 0.3949, 0.3328, 0.8126], ["O", 0.343, 0.563, 0.8492], ["O", 0.7852, 0.2116, 0.7895], ["O", 0.9517, 0.7558, 0.6912], ["Y", 0.2834, 0.4565, 0.7433], ["Ti", 0.794, 0.9594, 0.8666], ["O", 0.9934, 0.5142, 0.6403], ["Ti", 0.4108, 0.7905, 0.7712], ["Ti", 0.9446, 0.5851, 0.6716], ["O", 0.1672, 0.3321, 0.9642], ["Ti", 0.9381, 0.0396, 0.7916], ["Ti", 0.0353, 0.8622, 0.8413], ["O", 0.9599, 0.9475, 0.8632], ["Ti", 0.7841, 0.1553, 0.919], ["Y", 0.329, 0.3509, 0.6725], ["O", 0.6649, 0.3339, 0.6378], ["O", 0.4722, 0.7862, 0.8092], ["O", 0.4992, 0.6785, 0.7557], ["O", 0.5789, 0.3939, 0.7869], ["O", 0.5054, 0.5121, 0.9627], ["O", 0.3462, 0.8941, 0.695], ["O", 0.3158, 0.0215, 0.7386], ["O", 0.1885, 0.8556, 0.6402], ["O", 0.4371, 0.3787, 0.7305], ["Ti", 0.6743, 0.2448, 0.6703], ["O", 0.1759, 0.823, 0.9642], ["O", 0.7876, 0.1429, 0.6434], ["Y", 0.1224, 0.4481, 0.9339], ["O", 0.2324, 0.2722, 0.8365], ["O", 0.1812, 0.0032, 0.6893], ["O", 0.3208, 0.1522, 0.7925], ["O", 0.8677, 0.5611, 0.7863], ["O", 0.8541, 0.9616, 0.6911], ["O", 0.3215, 0.5444, 0.6974], ["Y", 0.6797, 0.4802, 0.9314], ["Ti", 0.5011, 0.6586, 0.9359], ["O", 0.4935, 0.0173, 0.6419], ["O", 0.8935, 0.156, 0.7366], ["O", 0.5427, 0.4727, 0.837], ["O", 0.0821, 0.7745, 0.7493], ["O", 0.7157, 0.8423, 0.6418], ["O", 0.9178, 0.6592, 0.8397], ["O", 0.0065, 0.5211, 0.9639], ["O", 0.9459, 0.2921, 0.9078], ["O", 0.5349, 0.8163, 0.6841], ["O", 0.3002, 0.8769, 0.7899], ["Ti", 0.7544, 0.1888, 0.8321], ["O", 0.1035, 0.5563, 0.8074], ["Ti", 0.3233, 0.017, 0.6622], ["Ti", 0.1471, 0.8379, 0.7107], ["Ti", 0.0099, 0.6861, 0.9347], ["O", 0.3565, 0.1692, 0.9637], ["O", 0.8077, 0.9784, 0.9097], ["O", 0.0075, 0.9848, 0.6396], ["O", 0.9677, 0.9782, 0.9637], ["Ti", 0.598, 0.4069, 0.7464], ["O", 0.3397, 0.4506, 0.7945], ["Ti", 0.4891, 0.0581, 0.7222], ["O", 0.6703, 0.0973, 0.6963], ["O", 0.8068, 0.418, 0.6886], ["O", 0.7456, 0.1055, 0.8695]]}, "definitions": "The barrier for holes is the channel's valence edge less the insulator's, and that for electrons is the insulator's conduction edge less the channel's. By our own rule, the glass's valence edge passes over one filled level for every 20 anions, which in oxides usually puts it 0.2 to 0.7 eV under the highest, and with nitrogen can put it further. Its conduction edge passes over up to as many empty levels that are spread over fewer than ten atoms.", "run_times": ["r²SCAN and HSE06 on the channel's crystal (8 atoms): 8 s on 16 vCPUs (Intel Xeon).", "melt, quench and vibrations of the glass with PET-MAD, 6 runs (106 atoms): 1,101 to 1,842 s each on 4 vCPUs (AMD EPYC, Intel Xeon).", "r²SCAN relaxation of the glass in the DFT code, 6 runs (106 atoms): 194 to 820 s each on 16 vCPUs (Intel Xeon).", "levels of the glass in the DFT code, once with HSE06 and twice with dielectric-dependent PBE0, 6 runs (106 atoms): 251 to 844 s each on 16 vCPUs (AMD EPYC, Intel Xeon).", "melt and quench of the insulator on the channel with PET-MAD, 10 runs (286 atoms): 835 to 1,881 s each on 16 vCPUs (AMD EPYC, Intel Xeon).", "r²SCAN relaxation of the stack in the DFT code, 10 runs (382 atoms): 216 to 406 s each on 16 vCPUs (AMD EPYC, Intel Xeon)."]}